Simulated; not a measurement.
{"formula": "Cu6Sn5", "space_group": "C2/c", "property": "a calculation that gave no result", "of": "relaxed structure and ground state", "method": {"name": "SCAN", "program": "VASP 6.6.1", "in_general": "The crystal is relaxed with density functional theory in VASP, a plane-wave PAW code, using SCAN, a meta-GGA functional, with spin. DFT starts from a learned potential's guess (PET-MAD or PET-OMat) where that lies near the starting structure, and from the starting structure too where the guess goes far. A few collinear magnetic orders are tried wherever a moment survives, and the relaxation keeps the starting symmetry unless such an order lowers it. All this is at 0 K, for perfectly ordered crystals, without zero-point energy, spin–orbit coupling, a Hubbard U or long-range dispersion forces. VASP gives the energies, forces and stresses, and our own optimiser moves the atoms and the cell, with the stress corrected for the finite cutoff."}, "notes": ["Its times may leave out other runs that it had begun."], "structure": {"relaxed_in": null, "starting_structure": "a measured one from the Crystallography Open Database", "before_relaxation": {"space_group": "C2/c", "cell": {"a": 11.036, "b": 7.288, "c": 9.841, "beta": 98.81}, "sites": [["Cu", "4a", 0, 0, 0], ["Cu", "4e", 0, 0.1667, 0.25], ["Cu", "8f", 0.1, 0.4862, 0.2], ["Cu", "8f", 0.1959, 0.0069, 0.8917], ["Sn", "4e", 0, 0.8057, 0.25], ["Sn", "8f", 0.1083, 0.3472, 0.4666], ["Sn", "8f", 0.2116, 0.1667, 0.1442]]}}, "notes_on_the_results": {"notes": ["It was stopped before it finished."]}, "run_times": {"this_calculation": ["The learned potential PET-MAD, first guess at the structure, which DFT may not use (22 atoms): 21 s on 4 vCPUs (Intel Xeon).", "VASP, SCAN single point (22 atoms, 18 k-points, spin-polarised, light settings): 18 min on 16 vCPUs (AMD EPYC).", "The learned potential PET-OMat, finite-difference Hessian to precondition DFT's relaxation (22 atoms): 10 s on 4 vCPUs (AMD EPYC).", "VASP, SCAN relaxation, unfinished (22 atoms, 48 k-points): 6.0 h on 16 vCPUs (AMD EPYC).", "Together these used 101 vCPU-hours."]}}